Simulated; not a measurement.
{"series": "Knocking atoms off bare Mo(100), then modified (added F: 1 in the cell, or 1.3 per nm²), along the normal", "what_changes": "the kicked atoms", "about": "These values are gathered from the members' own records, and the series may have further members that aren't given here. A pair of members is compared in the methods that have both. The methods disagree on it if two put it in opposite orders, each by more than any stated margin, and it's otherwise too close to tell if one is within that margin. Signs are counted likewise. A percentage is null where the mean size is within the margin. Agreement between methods doesn't show that they're right.", "quantities": [{"quantity": "the least kick that takes it off, in eV", "methods_and_checks": ["Molecular dynamics in r²SCAN in VASP, on few k-points, with each threshold found to within 3%. Where surfaces are compared, each has one site, chosen for its few bonds to the host, and beside a foreign atom if any is. It needn't be the easiest site. A group's atoms all get the same velocity, and the threshold for a recoil of just one of them could be quite different. A sample was searched again in other functionals. Three thresholds in r²SCAN were checked against electron-beam damage. A threshold's largest part is the energy to free an atom, which was checked by 24 elements' cohesive energies, without zero-point or spin–orbit terms. In r²SCAN those are a mean of 0.36 eV (6%) off, and the differences between elements 0.51 eV (25%), of which 94% have the right sign. The three thresholds meet the marks that were set beforehand, but those differences miss theirs, of 20%, so a comparison between elemental solids is rough."], "members": [{"member": "F from atom 56, with 2 bonds to Mo", "note": "Its own record lists doubts.", "r²SCAN": 5.62}, {"member": "MoF from atom 50, with 10 bonds to Mo", "r²SCAN": 7.72}]}, {"quantity": "the frozen removal energy, in eV", "methods_and_checks": ["In VASP, on few k-points. The energy to take the kicked atoms far away with every atom frozen, theirs and the slab's, as single points on the r²SCAN structure. The slab and the free atoms are each neutral, and each the lowest that a few starting spins led to. The other methods start from r²SCAN's electronic states, and only rVV10 has long-range dispersion. Nothing relaxes, so it's more than a desorption energy. It can't be measured."], "members": [{"member": "F from atom 56, with 2 bonds to Mo", "note": "Its own record lists doubts.", "r²SCAN": 5.52, "r²SCAN+rVV10": 5.57, "PBEsol": 5.8, "RPBE": 5.14}, {"member": "MoF from atom 50, with 10 bonds to Mo", "r²SCAN": 7.52, "r²SCAN+rVV10": 7.93, "PBEsol": 8.87, "RPBE": 6.9}], "agreement": {"margin": 0.1, "all methods": {"on_each_member's_sign": {"agree": 2, "disagree": 0}, "on_each_pair's_order": {"agree": 1, "disagree": 0}}, "r²SCAN+rVV10 against r²SCAN": {"on_each_member's_sign": {"agree": 2, "disagree": 0}, "on_each_pair's_order": {"agree": 1, "disagree": 0}, "mean_difference": 0.23, "mean_absolute_difference_as_percent_of_the_mean_size": 3.5, "mean_absolute_difference_in_changes_between_members_as_percent_of_their_mean_size": 18.0}, "PBEsol against r²SCAN": {"on_each_member's_sign": {"agree": 2, "disagree": 0}, "on_each_pair's_order": {"agree": 1, "disagree": 0}, "mean_difference": 0.815, "mean_absolute_difference_as_percent_of_the_mean_size": 12.5, "mean_absolute_difference_in_changes_between_members_as_percent_of_their_mean_size": 53.5}, "RPBE against r²SCAN": {"on_each_member's_sign": {"agree": 2, "disagree": 0}, "on_each_pair's_order": {"agree": 1, "disagree": 0}, "mean_difference": -0.5, "mean_absolute_difference_as_percent_of_the_mean_size": 7.7, "mean_absolute_difference_in_changes_between_members_as_percent_of_their_mean_size": 12.0}}}]}